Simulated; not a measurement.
{"formula": "InSnBi2", "space_group": "P4/mmm", "property": "electric field gradients and quadrupole couplings", "method": {"name": "r²SCAN+rVV10", "program": "dft", "known_error": "In our tests on 74 crystals, 83 quadrupole couplings of various elements lay typically 10% from the measured ones, and within 25% four times in five, though small ones can be far off."}, "notes": ["The gradients are for atoms at rest. Vzz is the tensor's principal value of largest size. A coupling is the size of eQVzz/h, for the isotope's tabulated quadrupole moment Q (Stone, IAEA, INDC(NDS)-0833, 2021, and for Bi arXiv:2503.19488). The gradients are calculated with harder PAW data than usual, which can change the gradients at elements other than Bi by about a tenth.", "Spin–orbit coupling is left out, which can move the gradients at and beside In, Sn and Bi. In our tests it moved some heavy elements' by next to nothing, and Bi's in Bi₂Se₃ by over half."], "caution": "Some of these results are doubtful; see the notes after them.", "structure": {"cell": {"a": 5.382, "c": 3.949}, "sites": [["In", "1a", 0, 0, 0], ["Sn", "1c", 0.5, 0.5, 0], ["Bi", "2e", 0, 0.5, 0.5]], "relaxed_in": "r²SCAN+rVV10", "starting_structure": "a calculated one from the Alexandria database"}, "values": {"sites": {"In": {"Vzz_1e21_V_per_m2": -0.21, "asymmetry": 0.0, "isotope": "115In", "quadrupole_coupling_size_MHz": 4.01, "highest_NQR_line_MHz": 0.668}, "Sn": {"Vzz_1e21_V_per_m2": -1.1, "asymmetry": 0.0}, "Bi": {"Vzz_1e21_V_per_m2": 9.96, "asymmetry": 0.04, "Vzz_axis": "at right angles to c", "isotope": "209Bi", "quadrupole_coupling_size_MHz": 102, "highest_NQR_line_MHz": 16.9}}}, "ground_state": {"method": "r²SCAN+rVV10", "program": "dft", "energy_above_hull_meV_per_atom": 161, "magnetic_order": "none"}, "notes_on_the_results": {"notes": ["At Bi, a coarser mesh of k-points changes the gradient by 5%.", "Among the atoms of Bi, Vzz lies along 2 different directions.", "By Löwdin's projections, Bi's p orbital along the axis of Vzz holds 0.98 electrons, and the two across it 1.02 each on average. These counts move charge from anions to cations, so they compare only between sites with like neighbours, and to about 0.03 electron. In our tests an imbalance of under 0.2 electron followed the gradient poorly.", "At In and Sn, a coarser mesh of k-points may change the gradient by up to a quarter, or by 0.04 × 10²¹ V/m² where it is small.", "The remaining notes are on the crystal's structure and ground state.", "The crystal's relaxation moved far from the starting structure."]}, "run_times": {"this_property": ["r²SCAN+rVV10 single point with electric field gradients, 2 runs (4 atoms, 800 eV cutoff): 27 s (3,388 k-points) and 94 s (8,550 k-points) on 16 vCPUs (Intel Xeon).", "r²SCAN+rVV10 single point (4 atoms, 1,782 k-points): 31 s on 4 vCPUs (Intel Xeon).", "Together these used 34 vCPU-minutes."]}}